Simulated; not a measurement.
{"formula": "Rb3Ag2UCl9", "space_group": "C2/m", "property": "refractive index and optical absorption", "method": {"name": "r²SCAN+U by independent particles, moved to HSE06's gap, without excitons, local fields, phonons or spin–orbit coupling", "program": "dft", "known_error": "We have no test on magnets, and in our tests on 54 other crystals with direct gaps over 1.2 eV, it missed the refractive index measured below the gap by 3% on average."}, "notes": ["Spin–orbit coupling, which is left out, splits a partly filled f shell, and may change the gap and this spectrum markedly.", "The onsets share the error of HSE06's gap. We have no test on such magnets, and in our tests on four magnetic dioxides of actinides HSE06 missed the measured gap by 0.3 eV on average.", "Coordinates of k are in the reciprocal axes of the conventional cell.", "The remaining notes are on the crystal's structure and ground state.", "The ground state's moments on uranium are the spins alone, without the orbital moments that spin–orbit coupling brings. The real moments on uranium, and their order, may be quite different, or they may vanish.", "An order of f orbitals can distort a crystal far more here than it really does.", "In our tests on UO₂, CeO₂ and CeF₃, the gap in r²SCAN+U was about 1 to 3 eV too narrow (against the measured gaps in Chen and Kaltsoyannis, J. Phys. Chem. C 126, 11426, 2022; Lukens et al., Chemical Science, 2023; and Itoh et al., Journal of Luminescence, 2009).", "r²SCAN+U can choose the wrong magnetic order, or give one to a crystal that really has none."], "caution": "Some of these results are doubtful; see the notes after them.", "structure": {"cell": {"a": 12.64, "b": 7.67, "c": 9.442, "beta": 91.6}, "sites": [["Rb", "2a", 0, 0, 0], ["Rb", "4i", 0.3303, 0, 0.263], ["Ag", "4i", 0.3276, 0, 0.8428], ["U", "2c", 0, 0, 0.5], ["Cl", "2b", 0, 0.5, 0], ["Cl", "4e", 0.25, 0.25, 0], ["Cl", "4i", 0.1973, 0, 0.6056], ["Cl", "8j", 0.0549, 0.2378, 0.3162]], "relaxed_in": "r²SCAN+U (U = 1 eV on uranium)", "starting_structure": "a calculated one from the Alexandria database"}, "values": {"refractive_index_at_long_wavelengths": 1.77, "electronic_permittivity": 3.14, "refractive_index_at_589_nm": 1.92, "refractive_index_at_589_nm_by_polarisation": {"nearly perpendicular to the bc plane": 1.84, "along b": 1.93, "at 8° from c": 1.98}, "birefringence_at_long_wavelengths": 0.043, "birefringence_at_589_nm": 0.136, "abbe_number": null, "onset_of_direct_absorption_at_1_per_μm_eV": 2.19, "onset_above_band_gap_eV": 0.1, "onset_of_direct_absorption_at_10_per_μm_eV": 4.82, "direct_absorption_at_589_nm_per_μm": 0, "efficiency_of_an_ideal_solar_cell_0.5_μm_thick_by_direct_absorption_percent": 16.1}, "ground_state": {"method": "r²SCAN+U", "program": "dft", "energy_above_hull_meV_per_atom": 29, "magnetic_order": "ferromagnetic", "kind_of_order_is_decided_in_this_method": false}, "notes_on_the_results": {"notes": ["Every transition is moved up by 1.17 eV, which makes the least direct gap 2.19 eV, as in HSE06. The band gap in HSE06 is 2.09 eV, and without phonons nothing is absorbed between the two.", "The transition across r²SCAN+U's least direct gap, at a point near k = (0.43, 0.39, −0.29), is forbidden or nearly so: its Kane energy 2|p|²/m is under 0.01 eV. No transition at that point up to 3.0 eV higher has a mean Kane energy of 1 eV.", "Some polarisation reaches 1 per μm at 2.19 eV, and at 2.28 eV all of them do, a spread of 0.09 eV. The first polarisation lies at 12° from c and the last at 32° from a, 71° apart.", "Up to 9 eV, the mean ε₂, smoothed by 0.1 eV, has peaks of 0.68 at 2.4 eV, 0.52 at 3.6 eV, 1.5 at 5.6 eV and 3.4 at 8.2 eV.", "The mean index doesn't rise from 656 nm to 486, where it is 1.85 and 1.67, so it has no Abbe number.", "Sunlight (AM1.5G) offers 12.6 mA/cm² above the band gap of 2.09 eV, of which a film 500 nm thick on a mirror, with no reflection at its front, absorbs 9.8 by direct transitions. With only the radiative loss of a perfect absorber with that gap, a film's efficiency would be 16.1%. That is as uncertain as the absorption near the edge.", "The shift exceeds the gap that it corrects, so the strength of the absorption near the edge is uncertain. Where that absorption is strong, the index is uncertain too, even at long wavelengths. In a magnet one shift for all transitions is crude, and those within an ion's own shell, which colour many such crystals, are missing. With uranium, spin–orbit coupling could lower the edge by anything from almost nothing to about 1.2 eV, and no value from this spectrum is corrected for that. If p, d or f levels of uranium form a band edge, spin–orbit coupling mixes them, which can brighten a weak or forbidden transition, though not one that parity forbids, and can shrink the spread between polarisations. r²SCAN+U misplaces the f levels of uranium, so the transitions from or to them are unreliable.", "The remaining notes are on the crystal's structure and ground state.", "The crystal's relaxation moved far from the starting structure.", "The crystal's relaxation began in space group P-3m1 with 15 atoms in the primitive cell, and didn't keep that symmetry.", "The magnetic order is undecided, since the lowest states are too close to rank with confidence.", "The gap depends on the order: in r²SCAN+U and on the same k-points, another state, with opposed spins and no net moment, has a gap that is 0.06 eV wider."]}, "run_times": {"this_property": ["HSE06 single point with band energies, 2 runs (15 atoms, 18 k-points, bands at 5 k-points, spin-polarised): 5.3 to 21 min each on 16 vCPUs (Intel Xeon).", "PBEsol+U single point, 2 runs (15 atoms, 9 k-points, spin-polarised): 18 to 29 s each on 4 vCPUs (Intel Xeon).", "PBEsol+U search for the lowest filling of the orbitals (15 atoms, 9 k-points, spin-polarised, light settings): 3.9 min on 4 vCPUs (Intel Xeon).", "r²SCAN+U single point with independent-particle optics, 2 runs (15 atoms, 90 k-points, spin-polarised): 95 s (1 k-point for the optics, 37 empty bands) and 15 min (92 empty bands, k·p interpolation between the k-points) on 16 vCPUs (Intel Xeon).", "Together these used 12 vCPU-hours."]}}